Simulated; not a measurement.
{"material": "amorphous Si₀.₈Ca₀.₂O₁.₈ on 4H-SiC", "family": "amorphous insulators on GaN and silicon carbide", "design": {"channel": "4H-SiC", "host": "Si", "guest": "Ca", "share": 0.2, "nitrogen": 0}, "what": "one cell of amorphous Si₀.₈Ca₀.₂O₁.₈", "formula": "Ca8O72Si32", "method": "Quenched from the melt with the learned potential PET-MAD, which also gave the vibrations, and relaxed with its cell in r²SCAN (our DFT code). The gap with vibrations is from one snapshot, so its difference from the gap at rest is noisy. A gap is at Γ. It passes over one filled level for every 20 anions, and up to as many empty ones that are spread over fewer than ten atoms. The optical permittivity is from r²SCAN in VASP.", "check_against_measurements": {"summary": "Barriers for holes were compared with 18 photoemission values from three groups, mostly of simple oxides on GaN. A change of insulator within one group's values was 0.63 eV off, against 1.03 eV for predicting no change, but among the metal oxides alone it was hardly better than predicting no change. Barriers for electrons failed the same check (1.6 eV off, no better than no change), and oxynitrides, the interface's own dipole and the other properties are unchecked.", "properties": {"barrier for holes": {"bar": "missed, with an error in a change of 0.63 eV, where 0.5 was allowed and predicting no change gives 1.03", "least_change_taken_as_resolved": "0.65 eV"}}, "failed": {"barrier for electrons": "an error in a change of 1.63 eV, against a bar of 0.50 and 1.60 for predicting no change"}}, "known_limit": "Against 12 measured cases on GaN and SiC, ten of this method's conduction edges were within about 0.8 eV, as often high as low. MgO's was about 3 eV too low, and that of an oxide of Al and Ti 1.5 eV too high. So a change in the barrier for electrons between insulators was no better than predicting none.", "caveats": ["By our own rule, a cell is partly crystallised if its cations' strongest Bragg peak is over half a perfect crystal's. Glassy ones have 0.15 to 0.4 of it, and some lie between.", "The hybrid's gaps of these glasses can miss those of real films by about 2 eV either way. Silica's is 9.9 eV against a measured 8.9 (Afanas'ev and Stesmans, 2000), and MgO's barriers on GaN are 2.3 eV for holes and 0.1 for electrons, against a measured 1.2 and 2.8 (Supardan and colleagues, 2019)."], "quench_ps": 13.8, "partly_crystallised": false, "density_g_cm3": 2.409, "optical_permittivity_zz": 2.299, "gap_ev": {"r2scan": 5.012, "hse06": 6.07, "dielectric_dependent_pbe0": 8.65, "dielectric_dependent_pbe0_with_vibrations": 8.212}, "cations": {"Ca": {"anions_around": 5.375, "median_bond_angstrom": 2.408}, "Si": {"anions_around": 4.0, "median_bond_angstrom": 1.624}}, "largest_force_left_ev_angstrom": 0.034, "structure_from_learned_potential": {"lattice_angstrom": [[11.743, 0.0, 0.0], [0.0, 11.743, 0.0], [0.0, 0.0, 11.743]], "sites_fractional": [["Si", 0.0354, 0.4703, 0.1202], ["Ca", 0.6464, 0.8745, 0.5874], ["O", 0.829, 0.9109, 0.0416], ["Si", 0.8208, 0.6424, 0.7223], ["O", 0.3346, 0.5287, 0.5262], ["O", 0.253, 0.0714, 0.9193], ["Si", 0.1995, 0.215, 0.6035], ["Si", 0.9492, 0.322, 0.2861], ["Si", 0.5841, 0.3399, 0.5761], ["O", 0.0388, 0.3417, 0.1723], ["Si", 0.1918, 0.6066, 0.2829], ["O", 0.807, 0.8893, 0.2676], ["O", 0.4363, 0.0038, 0.5872], ["O", 0.4244, 0.1865, 0.016], ["O", 0.1961, 0.7417, 0.2614], ["O", 0.9541, 0.6417, 0.949], ["O", 0.8305, 0.7088, 0.1333], ["O", 0.0527, 0.8181, 0.5336], ["O", 0.4408, 0.6995, 0.4023], ["Si", 0.4174, 0.4802, 0.1919], ["O", 0.6361, 0.2315, 0.5122], ["O", 0.5812, 0.5512, 0.8286], ["O", 0.079, 0.5375, 0.7823], ["Si", 0.441, 0.9752, 0.7234], ["O", 0.932, 0.6444, 0.4627], ["Si", 0.082, 0.5917, 0.9106], ["O", 0.2213, 0.9538, 0.531], ["O", 0.3229, 0.7391, 0.6001], ["O", 0.0193, 0.4774, 0.5796], ["O", 0.6573, 0.6307, 0.4054], ["O", 0.786, 0.2183, 0.7933], ["Si", 0.3965, 0.654, 0.5299], ["Si", 0.6823, 0.9433, 0.2991], ["Si", 0.3531, 0.4204, 0.6081], ["O", 0.267, 0.3181, 0.9286], ["O", 0.4422, 0.9695, 0.9874], ["Si", 0.5154, 0.433, 0.8003], ["Si", 0.9283, 0.2153, 0.8015], ["O", 0.1391, 0.5755, 0.4082], ["Ca", 0.2793, 0.8394, 0.9777], ["Ca", 0.1738, 0.7702, 0.7031], ["Si", 0.3352, 0.0296, 0.4913], ["O", 0.7573, 0.9907, 0.8291], ["O", 0.4457, 0.0946, 0.8003], ["O", 0.9653, 0.4375, 0.3669], ["O", 0.0088, 0.2106, 0.3431], ["Ca", 0.6998, 0.4503, 0.2958], ["O", 0.5198, 0.453, 0.2739], ["O", 0.6094, 0.9692, 0.1884], ["Si", 0.3843, 0.3199, 0.9927], ["Ca", 0.9391, 0.9732, 0.9021], ["O", 0.0075, 0.0314, 0.4905], ["O", 0.3768, 0.0079, 0.3673], ["O", 0.9267, 0.0956, 0.722], ["Ca", 0.6389, 0.928, 0.9719], ["Si", 0.3962, 0.0834, 0.9306], ["O", 0.9863, 0.33, 0.7526], ["Si", 0.9863, 0.1643, 0.4712], ["Si", 0.8574, 0.6092, 0.0441], ["O", 0.4509, 0.3435, 0.5473], ["Si", 0.924, 0.7607, 0.542], ["O", 0.1116, 0.9279, 0.3353], ["O", 0.0726, 0.232, 0.5532], ["O", 0.0928, 0.4779, 0.9948], ["O", 0.8628, 0.5133, 0.7449], ["O", 0.6543, 0.4468, 0.517], ["O", 0.9835, 0.1751, 0.9193], ["O", 0.7458, 0.7012, 0.8233], ["O", 0.4905, 0.3731, 0.9201], ["O", 0.901, 0.4997, 0.1149], ["Si", 0.2059, 0.0218, 0.7953], ["Si", 0.7294, 0.1322, 0.4968], ["O", 0.1896, 0.1319, 0.7148], ["O", 0.5424, 0.8916, 0.7498], ["O", 0.524, 0.6288, 0.5877], ["O", 0.0066, 0.8379, 0.1643], ["O", 0.1725, 0.6919, 0.9042], ["Si", 0.8683, 0.8425, 0.1522], ["O", 0.4032, 0.7844, 0.1086], ["Si", 0.9881, 0.4611, 0.7121], ["Ca", 0.1347, 0.231, 0.0141], ["O", 0.3098, 0.9308, 0.7598], ["Si", 0.6566, 0.6326, 0.9064], ["O", 0.929, 0.7182, 0.68], ["Si", 0.1003, 0.9329, 0.4698], ["O", 0.3995, 0.4622, 0.7319], ["O", 0.5952, 0.3574, 0.7134], ["O", 0.5842, 0.7229, 0.9846], ["O", 0.8532, 0.191, 0.4971], ["Si", 0.0152, 0.5332, 0.4529], ["O", 0.095, 0.5648, 0.195], ["O", 0.8192, 0.3128, 0.2587], ["Si", 0.5011, 0.695, 0.0992], ["O", 0.2874, 0.1593, 0.5147], ["O", 0.3085, 0.5407, 0.2569], ["O", 0.6104, 0.848, 0.3807], ["O", 0.8201, 0.8413, 0.5251], ["Si", 0.5659, 0.7203, 0.3471], ["O", 0.7006, 0.0458, 0.3951], ["O", 0.7355, 0.6383, 0.6147], ["Ca", 0.4111, 0.9634, 0.1917], ["O", 0.2418, 0.3434, 0.6302], ["O", 0.4584, 0.5656, 0.0869], ["Si", 0.7847, 0.0869, 0.7394], ["O", 0.7385, 0.5625, 0.9916], ["O", 0.5818, 0.7014, 0.2128], ["O", 0.3706, 0.3707, 0.1209], ["Si", 0.6412, 0.5829, 0.5348], ["O", 0.2115, 0.927, 0.1317], ["O", 0.1054, 0.9332, 0.8143], ["Si", 0.1332, 0.8592, 0.2188], ["O", 0.7186, 0.0623, 0.6191]]}, "structure_after_r2scan": {"lattice_angstrom": [[11.661, -0.135, 0.395], [-0.135, 12.013, -0.117], [0.395, -0.117, 11.685]], "sites_fractional": [["Si", 0.0297, 0.4713, 0.1186], ["Ca", 0.6494, 0.882, 0.5805], ["O", 0.835, 0.9069, 0.045], ["Si", 0.8221, 0.6373, 0.7153], ["O", 0.3316, 0.5227, 0.5438], ["O", 0.2491, 0.0772, 0.9213], ["Si", 0.2, 0.2125, 0.6093], ["Si", 0.949, 0.3193, 0.2895], ["Si", 0.5885, 0.3457, 0.5702], ["O", 0.0311, 0.3443, 0.1656], ["Si", 0.1944, 0.6037, 0.2762], ["O", 0.8002, 0.8922, 0.2699], ["O", 0.4362, 0.0088, 0.5833], ["O", 0.423, 0.187, 0.0133], ["O", 0.1913, 0.7355, 0.257], ["O", 0.9564, 0.6391, 0.9513], ["O", 0.825, 0.7103, 0.1367], ["O", 0.0551, 0.8212, 0.5232], ["O", 0.4388, 0.6891, 0.4118], ["Si", 0.4268, 0.4829, 0.1873], ["O", 0.642, 0.2357, 0.5112], ["O", 0.5824, 0.5545, 0.8347], ["O", 0.0777, 0.5337, 0.7763], ["Si", 0.438, 0.9758, 0.7177], ["O", 0.9378, 0.6414, 0.4564], ["Si", 0.0829, 0.5882, 0.905], ["O", 0.2226, 0.9571, 0.5291], ["O", 0.3201, 0.7324, 0.6132], ["O", 0.0156, 0.474, 0.5747], ["O", 0.6602, 0.6369, 0.403], ["O", 0.7721, 0.2238, 0.8015], ["Si", 0.3947, 0.6461, 0.5424], ["Si", 0.6744, 0.9433, 0.3051], ["Si", 0.3538, 0.4168, 0.6212], ["O", 0.2771, 0.3244, 0.9323], ["O", 0.4381, 0.9738, 0.9866], ["Si", 0.522, 0.4361, 0.8017], ["Si", 0.9151, 0.2217, 0.803], ["O", 0.1438, 0.5684, 0.4039], ["Ca", 0.297, 0.8237, 0.9659], ["Ca", 0.1621, 0.7791, 0.7023], ["Si", 0.3399, 0.0338, 0.4906], ["O", 0.7412, 0.0017, 0.8406], ["O", 0.4474, 0.0915, 0.7974], ["O", 0.9618, 0.4371, 0.3648], ["O", 0.0171, 0.2181, 0.3446], ["Ca", 0.707, 0.4468, 0.2867], ["O", 0.5275, 0.4627, 0.2669], ["O", 0.6056, 0.9689, 0.1961], ["Si", 0.3921, 0.3185, 0.9937], ["Ca", 0.9279, 0.9886, 0.9001], ["O", 0.0143, 0.0326, 0.4804], ["O", 0.3866, 0.0134, 0.3646], ["O", 0.9134, 0.1026, 0.7237], ["Ca", 0.6392, 0.9306, 0.995], ["Si", 0.3937, 0.0836, 0.9305], ["O", 0.977, 0.3327, 0.7507], ["Si", 0.9928, 0.1631, 0.4706], ["Si", 0.8549, 0.61, 0.0486], ["O", 0.4538, 0.3444, 0.5522], ["Si", 0.9285, 0.7568, 0.535], ["O", 0.1304, 0.9276, 0.3277], ["O", 0.0761, 0.2261, 0.5566], ["O", 0.0859, 0.4761, 0.9876], ["O", 0.8596, 0.5138, 0.7461], ["O", 0.6543, 0.4498, 0.5], ["O", 0.969, 0.1853, 0.9182], ["O", 0.7522, 0.6996, 0.8213], ["O", 0.5036, 0.3679, 0.9175], ["O", 0.8948, 0.506, 0.1239], ["Si", 0.2016, 0.0248, 0.8002], ["Si", 0.7275, 0.1326, 0.5026], ["O", 0.1859, 0.1315, 0.7205], ["O", 0.5317, 0.8876, 0.7356], ["O", 0.5232, 0.6225, 0.5918], ["O", 0.0033, 0.832, 0.175], ["O", 0.1756, 0.6869, 0.8959], ["Si", 0.8674, 0.8406, 0.1551], ["O", 0.4075, 0.7824, 0.1069], ["Si", 0.9844, 0.4602, 0.7097], ["Ca", 0.1257, 0.2467, 0.9973], ["O", 0.3036, 0.9343, 0.7598], ["Si", 0.6621, 0.6327, 0.9093], ["O", 0.9339, 0.712, 0.6705], ["Si", 0.1068, 0.9352, 0.4629], ["O", 0.403, 0.4578, 0.7425], ["O", 0.6058, 0.3712, 0.7048], ["O", 0.595, 0.7278, 0.988], ["O", 0.8566, 0.1824, 0.4994], ["Si", 0.0155, 0.53, 0.4498], ["O", 0.1007, 0.5574, 0.1903], ["O", 0.8186, 0.3018, 0.2695], ["Si", 0.5055, 0.6958, 0.1016], ["O", 0.2926, 0.1601, 0.517], ["O", 0.3154, 0.546, 0.2504], ["O", 0.6028, 0.8463, 0.3863], ["O", 0.8232, 0.8323, 0.5251], ["Si", 0.5644, 0.7184, 0.3517], ["O", 0.6946, 0.0402, 0.4071], ["O", 0.7392, 0.6251, 0.6112], ["Ca", 0.4004, 0.9593, 0.1894], ["O", 0.2412, 0.3377, 0.6437], ["O", 0.4697, 0.5675, 0.0813], ["Si", 0.7694, 0.0945, 0.7483], ["O", 0.7385, 0.564, 0.9936], ["O", 0.5787, 0.7058, 0.2153], ["O", 0.3819, 0.3716, 0.1224], ["Si", 0.6425, 0.5827, 0.53], ["O", 0.2141, 0.9091, 0.117], ["O", 0.0953, 0.9405, 0.8165], ["Si", 0.1342, 0.8496, 0.2133], ["O", 0.7074, 0.0698, 0.628]]}, "run_times": ["r²SCAN and HSE06 on the channel's crystal in our DFT code (8 atoms): 8 s on 16 vCPUs (Intel Xeon).", "melt, quench and vibrations of the glass with PET-MAD, 6 runs (112 atoms): 963 to 2,879 s each on 4 vCPUs (AMD EPYC, Intel Xeon).", "r²SCAN relaxation of the glass in our DFT code, 6 runs (112 atoms): 143 to 340 s each on 16 vCPUs (AMD EPYC).", "levels of the glass in our DFT code, once with HSE06 and twice with dielectric-dependent PBE0, 6 runs (112 atoms): 212 to 683 s each on 16 vCPUs (AMD EPYC, Intel Xeon).", "melt and quench of the insulator on the channel with PET-MAD, 10 runs (292 atoms): 801 to 4,091 s each on 16 vCPUs (AMD EPYC, Intel Xeon).", "r²SCAN relaxation of the stack in our DFT code, 10 runs (388 atoms): 167 to 301 s each on 16 vCPUs (AMD EPYC)."]}